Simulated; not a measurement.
{"formula": "Sn0.967C0.033", "space_group": "Fd-3m", "property": "random alloy", "of": {"alloy": "Sn1-xCx", "x": 0.033}, "method": {"name": "r²SCAN on a special quasirandom cell of 90 atoms, at 0 K and without the entropy of mixing", "program": "The DFT code, and icet 4.0 for the arrangement", "known_error": "In our tests on eight alloys of two metals, the mixing energy missed the measured or fitted one by 17 meV per atom on average, and by 48 in Cu–Au."}, "notes": ["Those differ slightly, which adds to the error of any difference between the runs, and can by itself fail a check.", "In our tests two codes' mixing energies differed by up to 1.3 meV per atom, which here would be 0.04 eV in the interaction parameter.", "Neither end member was found to have moments, and the cell was calculated without spin.", "The cell holds only 3 C atoms, so it is a rough stand-in for a random alloy.", "The distances are means over each shared site's 4 nearest atoms.", "Our list of phases has no other structure of this formula, so none was compared.", "r²SCAN puts grey tin, the reference for Sn, about 0.1 eV per atom too far below white tin, the metal (against the real difference in Mehl et al., arXiv:2010.07168). So a metal's formation energy can be about 0.1 eV too high for each Sn atom, as our fit to measured intermetallics also finds, with a wide scatter. That changes its energy above the hull only where elemental Sn is a competing phase."], "structure": {"origin_choice": 2, "cell": {"a": 6.461}, "sites": [[{"Sn": 0.967, "C": 0.033}, "8a", 0.125, 0.125, 0.125]], "relaxed_in": "r²SCAN", "starting_structure": "one between the relaxed Sn and C, both begun in the structure of Sn, which is a measured one from the Crystallography Open Database"}, "values": {"mixing_energy_meV_per_atom": 103.7, "interaction_parameter_eV_per_shared_site": 3.219, "formation_energy_eV_per_atom": 0.108, "density_g_per_cm3": 5.67, "volume_Å3_per_atom": 33.71, "volume_above_vegards_law_percent": -0.3, "mean_nearest_neighbour_distances_Å": {"Sn–Sn": 2.84, "Sn–C": 2.31}}, "ground_state": {"method": "r²SCAN", "program": "dft", "energy_above_hull_meV_per_atom": 108}, "notes_on_the_results": {"notes": ["The cell has no gap in r²SCAN, so HSE06 wasn't run.", "Among measured and predicted phases the hull is of Sn in its lowest form and C in its lowest form, and lies 4 meV per atom below the end members in this structure, from which the mixing energy is taken.", "The mixing energy takes the end members on the cell's own k-points, and would be 103.6 meV per atom with them on their usual meshes. In our tests on small cells of metals, the k-points left errors of up to 4 meV per atom in the mixing energy.", "The structure is the supercell's average, in Sn's symmetry, and the atoms lie up to 0.73 Å from its sites. A learned potential took the relaxation's first steps, and DFT finished it.", "The formation energy is relative to grey Sn and graphite."]}, "run_times": {"this_property": ["r²SCAN single point, 7 runs (2 atoms): from 3 s (360 k-points) to 41 s (1,620 k-points) on 4 vCPUs (AMD EPYC), summing to 76 s.", "r²SCAN single point (90 atoms, 36 k-points): 5.0 min on 16 vCPUs (AMD EPYC).", "r²SCAN relaxation, 3 runs (2 atoms): from 4 s (9×9×9 k-mesh, 7 steps) to 6 s (14×14×14 k-mesh, 2 steps) on 4 vCPUs (AMD EPYC), summing to 15 s.", "r²SCAN relaxation (90 atoms, 2×2×2 k-mesh, 4 steps): 3.0 min on 16 vCPUs (AMD EPYC).", "r²SCAN single point with band energies, 7 runs (2 atoms): from 3 s (9×9×9 k-mesh, bands at 8 k-points) to 6 s (9×9×9 k-mesh, bands at 332 k-points) on 4 vCPUs (AMD EPYC), summing to 29 s.", "r²SCAN single point with density of states (2 atoms, 2,000 k-points): 3 s on 4 vCPUs (AMD EPYC).", "r²SCAN+SOC single point with density of states (2 atoms, 2,000 k-points): 8 s on 4 vCPUs (AMD EPYC).", "r²SCAN+SOC single point with band energies, 2 runs (2 atoms): 4 s (45 k-points, bands at 3 k-points) and 7 s (2,000 k-points, bands at 8 k-points) on 4 vCPUs (AMD EPYC).", "The learned potential PET-MAD, first guess at the structure, which DFT may not use (2 atoms): 9 s on 4 vCPUs (Intel Xeon).", "The learned potential PET-MAD, relaxations of the shaken end members, with the choice of their supercell (90 atoms): 53 s on 4 vCPUs (AMD EPYC).", "HSE06 single point with band energies (2 atoms, 6×6×6 k-mesh, bands at 3 k-points): 11 s on 16 vCPUs (AMD EPYC).", "HSE06 single point with band energies, 2 runs (2 atoms, bands at 3 k-points): 5 s (432 k-points) and 5 s (45 k-points) on 16 vCPUs (AMD EPYC).", "icet and the learned potential PET-MAD, search for a special quasirandom structure, and its relaxation to start DFT from (90 atoms): 51 s on 4 vCPUs (AMD EPYC).", "Together these used 2.5 vCPU-hours.", "Of these, the runs added for a random alloy's supercell (methods run: r²SCAN, a learned potential, HSE06, r²SCAN+SOC) used 2.5 vCPU-hours.", "A calculation may also rest on runs that weren't added for it.", "Its runs, timed or not, include those on its pure end members."]}}